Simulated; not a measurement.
{"formula": "NdCrO3", "space_group": "Pnma", "property": "refractive index and optical absorption", "method": {"name": "r²SCAN+U by independent particles, moved to HSE06's gap, without excitons, local fields, phonons or spin–orbit coupling", "program": "our DFT code", "known_error": "We have no test on magnets or with 4f electrons held in the core, and in our tests on 54 other crystals with direct gaps over 1.2 eV, it missed the refractive index measured below the gap by 3% on average."}, "notes": ["In a magnet one shift for all transitions is crude, and those within an ion's own shell, which colour many such crystals, are missing. The 4f electrons of Nd are held in the core, so every transition from or to them is missing, and the real crystal can absorb light below these onsets.", "The onsets share the error of HSE06's gap. In our tests on 44 magnetic insulators of 3d metals, HSE06 missed the measured gap, mostly an edge of absorption, by 0.7 eV on average, and was usually too wide.", "The remaining notes are on the crystal's structure and ground state.", "Nd is calculated as trivalent, with its 4f electrons held in the core, so their moment and levels are left out. Its PAW file is pslibrary's, regenerated with an added f projector that was set by agreement with VASP.", "In our tests on oxides, the gap in r²SCAN with a U missed measured ones by 0.5 eV on average, and was about as often too wide as too narrow.", "r²SCAN+U can choose the wrong magnetic order, or give one to a crystal that really has none."], "values": {"refractive_index_at_long_wavelengths": 2.14, "electronic_permittivity": 4.58, "refractive_index_at_589_nm": 2.19, "refractive_index_at_589_nm_by_polarisation": {"along a": 2.19, "along b": 2.17, "along c": 2.2}, "birefringence_at_long_wavelengths": 0.023, "birefringence_at_589_nm": 0.025, "abbe_number": 36, "onset_of_direct_absorption_at_1_per_μm_eV": 4.67, "onset_above_band_gap_eV": 0.27, "onset_of_direct_absorption_at_10_per_μm_eV": 5.25, "direct_absorption_at_589_nm_per_μm": 0, "efficiency_of_an_ideal_solar_cell_0.5_μm_thick_by_direct_absorption_percent": 0.0}, "structure": {"cell": {"a": 5.517, "b": 7.714, "c": 5.428}, "sites": [["Nd", "4c", 0.0456, 0.25, 0.4895], ["Cr", "4a", 0, 0, 0], ["O", "4c", 0.4816, 0.25, 0.5805], ["O", "8d", 0.2113, 0.543, 0.7105]], "relaxed_in": "r²SCAN+U (U = 1 eV on Cr)", "starting_structure": "a measured one from the Crystallography Open Database"}, "measured": ["The measured optical gap is 3.1 eV, at room temperature, from a Tauc plot of absorption, on a polycrystal, taken here to be of the form with space group Pnma (Mannepalli et al., Bulletin of Materials Science, 2017). The calculation holds the 4f electrons of Nd in the core, and so leaves out their levels, which may set a measured gap.", "A measured optical gap includes the effect of vibrations, which usually narrow it, by as much as 1 eV in the widest gaps. The exciton's binding lowers it too, and only some calculations include that. It can lie above a calculated one where the gap is indirect or forbidden, or where it is read from a Tauc plot, which depends on the kind of transition that is assumed."], "ground_state": {"method": "r²SCAN+U", "program": "our DFT code", "energy_above_hull_meV_per_atom": 0, "magnetic_order_without_4f_moments": "antiferromagnetic"}, "notes_on_the_results": {"notes": ["Every transition is moved up by 1.47 eV, which makes the least direct gap 4.47 eV, as in HSE06. The band gap in HSE06 is 4.40 eV, and without phonons nothing is absorbed between the two.", "The transition across r²SCAN+U's least direct gap, at Γ, is forbidden or nearly so: its Kane energy 2|p|²/m is under 0.01 eV. The first transition at that point whose mean Kane energy is 1 eV or more lies 1.27 eV higher.", "The polarisations' onsets lie close together: their spread, from where one reaches 1 per μm to where all do, is 0.07 eV.", "Up to 11 eV, the mean ε₂, smoothed, has peaks of 1.0 at 5.3 eV, 3.8 at 6.2 eV, 6.3 at 7.6 eV and 7.5 at 9.1 eV."]}, "run_times": {"this_property": ["Our DFT code, HSE06 single point with band energies (20 atoms, 32 k-points, bands at 2 k-points, spin-polarised): 3.5 min on 16 vCPUs (AMD EPYC).", "Our DFT code, r²SCAN+U single point with independent-particle optics, 2 runs (20 atoms, 180 k-points, spin-polarised): 53 s (1 k-point for the optics, 70 empty bands) and 17 min (94 empty bands) on 16 vCPUs (AMD EPYC).", "Together these used 5.7 vCPU-hours."]}}